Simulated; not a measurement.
{"formula": "BaTi5O11", "space_group": "P2_1/c", "property": "point defect", "of": {"defect": "O vacancy", "site": ["O", "4e", 0.4799, 0.2412, 0.2428]}, "method": {"name": "r²SCAN supercell at one k-point, searched from several starting structures in PBEsol, corrected for its size, and set against HSE06's band edges, with the energies of the states that are stable or nearly so from a larger supercell of 272 atoms", "program": "VASP 6.6.1, with our DFT code for the band edges and the permittivity, and pydefect 0.10.1 for the correction", "known_error": "Seven anion vacancies' levels were 0.6 eV from measured ones on average; formation energies were 0.5 eV off for Schottky and Frenkel pairs, nearly all in halides, and a like calculation of neutral oxygen vacancies was 0.8 eV off; those tests had no larger supercell."}, "notes": ["An element's sites are numbered in the order in which the structure lists them. In such a compound of Ti, HSE06's gap may be too wide as well as too narrow, and the levels' depths err with it. The edges' error also passes into the formation energies of charged states, and of those with a shallow or localised carrier.", "The remaining notes are on the crystal's structure and ground state.", "In a wide-gap oxide of Ti, V, Nb, Ta, Mo or W, the gap in r²SCAN is typically 0 to 15% below the measured edge of absorption, by our tests."], "caution": "Some of these results are doubtful; see the notes after them.", "structure": {"cell": {"a": 7.545, "b": 14.091, "c": 9.939, "beta": 130.28}, "sites": [["Ba", "4e", 0.0344, 0.0823, 0.2346], ["Ti", "4e", 0.0239, 0.661, 0.6559], ["Ti", "4e", 0.2395, 0.1758, 0.6894], ["Ti", "4e", 0.295, 0.6611, 0.0512], ["Ti", "4e", 0.4764, 0.5095, 0.7314], ["Ti", "4e", 0.4906, 0.1743, 0.07], ["O", "4e", 0.0195, 0.6037, 0.84], ["O", "4e", 0.0123, 0.7477, 0.0063], ["O", "4e", 0.2114, 0.5716, 0.6713], ["O", "4e", 0.2346, 0.2394, 0.8709], ["O", "4e", 0.2474, 0.0871, 0.0254], ["O", "4e", 0.2666, 0.7412, 0.8749], ["O", "4e", 0.2809, 0.0833, 0.5835], ["O", "4e", 0.2991, 0.5909, 0.2281], ["O", "4e", 0.4799, 0.2412, 0.2428], ["O", "4e", 0.4988, 0.0979, 0.9119], ["O", "4e", 0.5063, 0.5745, 0.1065]], "relaxed_in": "r²SCAN", "starting_structure": "a measured one from the Crystallography Open Database"}, "values": {"host_band_gap_eV": 4.29, "stable_charges": [2, 1, 0], "further_charges_may_be_stable": true, "transition_levels": [{"charges": "+2/+1", "above_valence_band_eV": null, "below_conduction_band_eV": null}, {"charges": "+1/0", "above_valence_band_eV": null, "below_conduction_band_eV": null}], "formation_energy_with_fermi_level_at_valence_band_top_eV": {"+2": -5.47, "+1": null, "0": null}, "formation_energy_with_fermi_level_in_mid_gap_eV": -1.18, "growth_for_these_energies": {"favours_the_defect": "most", "chemical_potentials_from_elements_at_0_K_eV": {"O": -3.76}, "in_equilibrium_with": ["solid TiO₂ from the Materials Project", "solid Ba₂Ti₉O₂₀ from the Materials Project", "solid Ba₃Ti₂₀O₄₀ from the Materials Project"]}, "opposite_growth": {"chemical_potentials_from_elements_at_0_K_eV": {"O": -1.1}, "in_equilibrium_with": ["O₂ gas at 1000 K and 1 bar"], "adds_to_formation_energy_eV": 2.66}, "unpaired_electrons": {"+2": 0, "+1": 1}}, "ground_state": {"method": "r²SCAN", "program": "our DFT code", "energy_above_hull_meV_per_atom": 1, "magnetic_order": "none"}, "notes_on_the_results": {"notes": ["Charges from +2 to 0 were calculated, in a supercell of 136 atoms whose images lie 9.9 Å apart. There, at one mean-value k-point, away from Γ, VASP relaxed 17 defect structures with PBEsol, and then, with r²SCAN, the best at each charge that the defect held. A relaxation stops, often at its first step in the second functional, once it is predicted to gain under 4 meV more in the first or 8 meV in the second, and that gain is counted. One that runs out of steps may have up to 50 meV left. The size correction (after Kumagai and Oba) uses a static permittivity of 41 to 60 by axis. Each of three sites of O had its own search through the charges. The numbers here are for the site O9, on which the defect costs least in r²SCAN, to within 0.1 eV, in mid-gap. Of the eleven sites that O has, only three were calculated.", "Aligned by the mean electrostatic potential, HSE06's valence-band top lies 0.66 eV below r²SCAN's, and its conduction-band bottom 0.51 eV above r²SCAN's, whose gap is 3.12 eV with the supercell's settings. Unless it is said below, a deep level stays put while those edges move, so its depth changes by that edge's shift.", "With r²SCAN, VASP also relaxed the states that are stable or nearly so in a larger supercell, of 272 atoms whose images lie 15.3 Å apart, and corrected them likewise. That changed their energies by −0.09 eV at +2 and −0.06 eV at +1 with the electron trapped. The results include those changes, while the structures, the relaxation that follows a capture and any other state's energy are the first cell's. Counting from the valence-band top, the first cell alone gave (+2/+1) at 3.83 eV; (+1/0) not settled. Not all of that is settled.", "It isn't known whether the defect can turn negative.", "At a charge of +2, its 3 nearest Ti (at first 1.92 to 2.01 Å away) move about 0.3 Å outwards. At a charge of +1 the defect has the localised electron. 62% of its orbital is on one Ti, with 14% in all on two more Ti nearby. The first Ti's 5 bonds to O, of 1.78 to 2.06 Å, change by between −0.01 and +0.08 Å.", "These energies put the crystal 1 meV per atom above its competing phases of other formulas, which is within the functional's error, so it is taken as level with them, which narrows the chemical potentials' range or fixes them.", "The following capture's numbers are only for information, and aren't settled, since the energy of one of its two charges isn't. At a charge of +1 the defect can capture a hole from the valence-band top, which frees 3.86 eV. The atoms then move, by 1.3 amu^½ Å in mass-weighted distance, and give 0.73 eV to phonons, so the emission peaks at 3.12 eV. Of that relaxation, 0.26 eV is the correction for the cell's size, mostly for the ions' polarisation beyond it. The motion and its forces are only those within the cell. By the forces that set off that motion, the phonons' mean energy is 80 meV, and so the Huang–Rhys factor is 9.2. That makes the band 0.57 eV wide at half its height in the cold, and 0.60 eV at 300 K. The two states' parabolas cross 3.3 eV up, which is the classical barrier to capture without light. Any error in HSE06's gap passes into these energies.", "The levels on the other sites are only for information, and are from r²SCAN's energies in the first supercell, counted from HSE06's valence-band top. On O3 it costs 0.11 eV more in mid-gap, and has (+2/+1) at 3.73 eV; (+1/0) not settled. On O8 it costs 0.14 eV more in mid-gap, and has (+2/+1) at 3.52 eV; (+1/0) at 3.60 eV. Another site is within 0.1 eV of the cheapest somewhere in the gap, and its deepest level may differ from the reported site's by over 0.25 eV, so the real crystal may have both sites' levels. So a lower state on another site may have been missed.", "An electron traps itself beside it by 0.43 eV, and in the perfect crystal by 0.36 eV, so the defect hardly binds it, and the energy and levels at a charge of +1 aren't counted.", "These numbers aren't settled, and are only for information. With the Fermi level at the valence-band top, the formation energy came out at −1.61 eV at a charge of +1 and 2.66 eV or less at 0. A bound isn't a run's energy, but that of the next charge with a weakly bound carrier added. A localised carrier's energy is from an orbital of the distorted cell without it, and moves with its band edge from r²SCAN to HSE06. Counted from the valence-band top, the runs put the level (+2/+1) at 3.86 eV.", "O₂ is taken as no richer than at 1000 K and 1 bar, and all else is at 0 K. With the Fermi level less than 2.73 eV above the valence-band top its energy is below zero, so it would form until it had pushed the Fermi level back."]}, "run_times": {"this_property": ["Our DFT code, r²SCAN single point (68 atoms, 12 k-points): 27 s on 4 vCPUs (Intel Xeon 6975P-C).", "Our DFT code, HSE06 single point with band energies (68 atoms, 8 k-points, bands at 4 k-points): 9.8 min on 32 vCPUs (Intel Xeon).", "Our DFT code, r²SCAN single point with band energies (68 atoms, 24 k-points, bands at 4 k-points): 56 s on 4 vCPUs (AMD EPYC 9R45).", "Our DFT code, r²SCAN DFPT Γ-point phonons, permittivity and Born charges with their ground state (68 atoms, 12 k-points, further k-points of its own for the field's response): 8.8 min on 16 vCPUs (AMD EPYC).", "pydefect, finite-size charge corrections, 36 runs: 2 to 12 s each on 4 vCPUs (AMD EPYC), summing to 2.9 min.", "Its runs, timed or not, include those on the perfect crystal, and any on an element, but not those behind its hull of competing phases."]}}